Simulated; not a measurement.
{"formula": "Ta2Ni3S8", "space_group": "Pbam", "property": "core-level shift in X-ray photoemission", "of": {"line": "Ni 2p", "reference": "NiAl, in space group 221"}, "method": {"name": "r²SCAN without spin–orbit coupling, with a core electron taken out of one atom in a supercell of 78 atoms, and the valence electrons relaxed (ΔSCF). Our own script subtracts the reference crystal's result", "program": "VASP 6.6.1, with our DFT code and pydefect 0.10.1 for a charged supercell's images", "known_error": "In our tests on 31 lines of mostly covalent crystals with a gap and no oxygen or halogen, it missed the measured shifts by 0.3 eV on average, usually too high, and by about 0.9 in diamond, AlN and ZnS, while in ionic oxides most shifts were about 1 eV too high."}, "notes": ["The hole leaves the supercell charged. The screening part includes a correction of +0.13 eV for its periodic images, with the electrons' permittivity of 11.0 to 15.2 that our DFT code gives in r²SCAN.", "Counted from the valence band's top, as the known error's measurements of such crystals are too, a shift tells as much of that top as of the atom's charge. Counted from the Fermi level, as most spectra are, the line would lie higher by up to that top's real distance from the conduction band. The top is r²SCAN's, whose error differs between kinds of state, so a small shift between two crystals with unlike tops may be the functional's.", "The sites of Ni are numbered as the structure lists them, and a value without a site is the mean over its atoms.", "A positive shift is a higher binding energy than the reference's. The initial-state part is from the level's depth in the ground state, and the screening part is positive where the hole is screened less well than in the reference. Satellites, vibrations and surfaces are left out.", "The level's depth is from the crystal's own cell, and the screening part from two runs of the supercell with the same settings, with the hole and without. There the hole's atom is a species of its own, and the others may have softer PAW files.", "The reference was calculated at its measured structure."], "structure": {"cell": {"a": 10.36, "b": 14.264, "c": 3.327}, "sites": [["Ni", "2a", 0, 0, 0], ["Ni", "4g", 0.1484, 0.2681, 0], ["Ta", "4h", 0.1888, 0.8742, 0.5], ["S", "4g", 0.015, 0.8455, 0], ["S", "4g", 0.2122, -0.0002, 0], ["S", "4h", 0.0788, 0.3604, 0.5], ["S", "4h", 0.2321, 0.7086, 0.5]], "relaxed_in": "r²SCAN", "starting_structure": "a measured one from the Crystallography Open Database"}, "values": {"binding_energy_from_the_valence_band_top_eV": 853.07, "binding_energy_shift_eV": 0.27, "initial_state_part_eV": -0.09, "screening_part_eV": 0.35, "binding_energy_from_the_valence_band_top_by_site_eV": {"Ni1": 852.91, "Ni2": 853.15}, "binding_energy_shift_by_site_eV": {"Ni1": 0.11, "Ni2": 0.35}, "initial_state_part_by_site_eV": {"Ni1": -0.31, "Ni2": 0.03}, "screening_part_by_site_eV": {"Ni1": 0.42, "Ni2": 0.32}, "counted_from": "the valence band's top", "reference_counted_from": "the Fermi level"}, "ground_state": {"method": "r²SCAN", "program": "our DFT code", "energy_above_hull_meV_per_atom": 0, "magnetic_order": "none"}, "notes_on_the_results": {"notes": ["The remaining notes are on the crystal's structure and ground state.", "At its size, the gap in r²SCAN is typically 20 to 40% too narrow, by our tests, and can be under half the real one."]}, "run_times": {"this_property": ["Our DFT code, r²SCAN DFPT permittivity and Born charges with their ground state (26 atoms, 72 k-points, further k-points of its own for the field's response): 2.1 min on 16 vCPUs (AMD EPYC).", "pydefect, image-charge correction: 2 s on 4 vCPUs (Intel Xeon).", "Its runs, timed or not, include those on its reference."]}}